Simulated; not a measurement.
{"formula": "VAu2Zn", "space_group": "P4/mmm", "property": "relaxed structure and formation energy", "method": {"name": "r²SCAN", "program": "our DFT code", "known_error": "On magnetic metals in our tests, it missed measured formation enthalpies by 0.08 eV per atom and volumes by 2% on average. Its competing phases and elements may have used any of our builds. Put on one zero, their energies agreed within 0.13 meV per atom in nine of ten, but about one magnetic run in fifty ended in another state."}, "notes": ["A learned potential took the relaxation's first steps, and DFT finished it. No distortion of lower symmetry was looked for, except any that an order of spins or orbitals brings, so the crystal may be unstable against one.", "The values with spin–orbit coupling rest on a further run, with no atom moved and the spins started along c. All the others leave it out. In our tests on six compounds, our DFT code and VASP differed by 0.01 eV per atom on average in the coupling's effect on the formation energy.", "The hull is built from a list of measured and predicted phases of these elements, in the same method. Most of those were relaxed by a learned potential and then loosely by DFT, which in a few left the potential's cell as it was.", "In our tests the cohesive energies of 22 transition metals missed by 0.4 eV per atom on average, and a compound carries its elements' errors in proportion.", "The states at the Fermi level are averaged over about 0.1 eV.", "The formation energy is relative to bcc V, fcc Au and hcp Zn.", "r²SCAN can give a metal moments that are too large, or that the real one lacks, and can choose the wrong order."], "values": {"formation_energy_eV_per_atom": -0.207, "energy_above_hull_meV_per_atom": 0, "cohesive_energy_eV_per_atom": 3.45, "band_gap_eV": 0.0, "states_at_fermi_level_per_eV_per_atom": 0.42, "unenhanced_sommerfeld_coefficient_mJ_per_K2_per_mol_of_atoms": 0.99, "density_g_per_cm3": 13.32, "volume_Å3_per_atom": 15.9, "magnetic_order": "antiferromagnetic", "kind_of_order_is_decided_in_this_method": true, "net_moment_μB_per_formula_unit": 0.0, "formation_energy_with_spin_orbit_eV_per_atom": -0.224, "band_gap_with_spin_orbit_eV": 0.0, "states_at_fermi_level_with_spin_orbit_per_eV_per_atom": 0.42, "dimensions_of_bonding": 3, "is_polar": false, "nearest_neighbours_Å": {"Au–Zn": 2.73, "V–Au": 2.81}, "neighbours": {"V": "8 Au at 2.81 Å and 4 V at 2.97 Å [cuboctahedron]", "Au": "4 Zn at 2.73 Å, 4 V at 2.81 Å and 4 Au at 2.97 Å [cuboctahedron]", "Zn": "8 Au at 2.73 Å and 4 Zn at 2.97 Å [cuboctahedron]"}, "shortest_distances_of_other_pairs_Å": {"V–Zn": 3.6}, "lowest_mixture_of_other_formulas": [{"formula": "AuZn", "space_group": "P2_13", "share_of_atoms": 0.5, "formation_energy_eV_per_atom": -0.232, "structure_is_by_analogy": true}, {"formula": "VAu2", "space_group": "Immm", "share_of_atoms": 0.3, "formation_energy_eV_per_atom": -0.168, "structure_is_from": "the Materials Project"}, {"formula": "V3Au", "space_group": "Pm-3n", "share_of_atoms": 0.2, "formation_energy_eV_per_atom": -0.121, "structure_is_from": "the Materials Project"}], "energy_above_that_mixture_meV_per_atom": -16}, "structure": {"cell": {"a": 2.97, "c": 7.209}, "sites": [["V", "1a", 0, 0, 0], ["Au", "2h", 0.5, 0.5, 0.2583], ["Zn", "1b", 0, 0, 0.5]], "relaxed_in": "r²SCAN", "before_relaxation": {"source": "a calculated one from the Alexandria database", "space_group": "P4/mmm", "cell": {"a": 2.903, "c": 7.589}, "sites": [["V", "1a", 0, 0, 0], ["Au", "2h", 0.5, 0.5, 0.2475], ["Zn", "1b", 0, 0, 0.5]]}}, "notes_on_the_results": {"notes": ["The AuZn in the mixture lies 10 meV per atom below a measured form, which is in space group Pm-3m (COD 1510322).", "Another structure of this formula, one built by analogy with a form of MnAu₂Zn, in space group Fm-3m, lies 66 meV per atom above the crystal."]}, "run_times": {"relaxation_and_ground_state": ["The learned potential PET-OMat, first guess at the structure, which DFT may not use (4 atoms): 8 s on 4 vCPUs (Intel Xeon).", "Our DFT code, r²SCAN single point, 11 runs: from 4 s (4 atoms, 128 k-points, spin-polarised) to 24 s (8 atoms, 720 k-points, spin-polarised) on 4 vCPUs (AMD EPYC), summing to 2.0 min.", "Our DFT code, r²SCAN single point (16 atoms, 192 k-points, spin-polarised, light settings): 15 s on 16 vCPUs (AMD EPYC).", "Our DFT code, r²SCAN relaxation (4 atoms, 588 k-points, spin-polarised, 6 steps): 14 s on 4 vCPUs (AMD EPYC).", "Our DFT code, r²SCAN relaxation, 4 runs (spin-polarised): from 10 s (8 atoms, 288 k-points, 5 steps) to 19 s (8 atoms, 720 k-points, 4 steps) on 16 vCPUs, summing to 57 s.", "Our DFT code, r²SCAN single point with band energies (8 atoms, 720 k-points, bands at 160 k-points, spin-polarised): 14 s on 16 vCPUs (AMD EPYC).", "Our DFT code, r²SCAN single point with density of states (8 atoms, 144 k-points, 1,152-point k-mesh for the density of states, spin-polarised): 10 s on 16 vCPUs (AMD EPYC).", "Our DFT code, r²SCAN+SOC single point with density of states (8 atoms, 144 k-points, 1,152-point k-mesh for the density of states): 56 s on 16 vCPUs (Intel Xeon).", "Together these used 50 vCPU-minutes."]}}